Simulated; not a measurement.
{"formula": "LiTaO3", "space_group": "R3c", "property": "relaxed structure and ground state", "method": {"name": "PBE", "program": "VASP 6.6.1", "in_general": "The crystal is relaxed with density functional theory in VASP, a plane-wave PAW code, using PBE, a GGA functional, with spin. DFT starts from a learned potential's guess (PET-MAD or PET-OMat) where that lies near the starting structure, and from the starting structure too where the guess goes far. A few collinear magnetic orders are tried wherever a moment survives, and the relaxation keeps the starting symmetry unless such an order lowers it. All this is at 0 K, for perfectly ordered crystals, without zero-point energy, spin–orbit coupling, a Hubbard U or long-range dispersion forces. VASP gives the energies, forces and stresses, and our own optimiser moves the atoms and the cell, with the stress corrected for the finite cutoff."}, "values": {"volume_Å3_per_atom": 10.84, "density_g_per_cm3": 7.23, "formation_energy_eV_per_atom": -2.706, "band_gap_eV": 3.77, "least_direct_gap_eV": 3.79, "magnetic_order": "none"}, "structure": {"cell": {"a": 5.194, "c": 13.924}, "sites": [["Li", "6a", 0, 0, 0], ["Ta", "6a", 0, 0, 0.2178], ["O", "18b", 0.0495, 0.3428, 0.287]], "relaxed_in": "PBE", "starting_structure": "a measured one from the Crystallography Open Database", "before_relaxation": {"space_group": "R3c", "cell": {"a": 5.154, "c": 13.783}, "sites": [["Li", "6a", 0, 0, 0], ["Ta", "6a", 0, 0, 0.2201], ["O", "18b", 0.0495, 0.3434, 0.289]]}}, "measured": ["Measured at 293 K: a = 5.154 Å and c = 13.783 Å (Hsu et al., Acta Crystallographica B, 1997; COD 2101846). The relaxed volume is 2.6% larger. In the measured cell, the relaxed fractional coordinates put every atom within 0.03 Å of its measured place."], "notes_on_the_results": {"notes": ["Relaxed LiTaO₃: space group R3c, 10 atoms in the primitive cell, 10.84 Å³ per atom, 7.23 g/cm³", "Neighbours: Li has 6 O (3 at 2.07 and 3 at 2.31 Å) [LiO₆ octahedron, uneven bonds, angles 73 to 111°]. Ta has 6 O (3 at 1.93 and 3 at 2.09 Å) [TaO₆ octahedron, angles 82 to 97°]. O has 2 Ta at 1.93 and 2.09 Å and 2 Li at 2.07 and 2.31 Å. The shortest Li–Ta distance is 3.03 Å, Li–Li 3.79 Å and Ta–Ta 3.79 Å.", "Formation energy: −2.706 eV per atom, from bcc Li (space group Im-3m), bcc Ta (space group Im-3m) and O₂ molecules.", "Magnetism: no moments survive from a start with parallel spins.", "Band gap (PBE): 3.77 eV, indirect, from a point near k = (0.03, 0.02, 0.5) to Γ. At their nearest, the two edges' k-points lie 0.23 Å⁻¹ apart. The least direct gap is 3.79 eV, at Γ. Here k is in the reciprocal axes of the conventional cell."]}, "run_times": {"this_calculation": ["VASP, PBE single point, 2 runs (10 atoms): 24 s (6×6×6 k-mesh) and 36 s (4×4×4 k-mesh, spin-polarised, light settings) on 16 vCPUs (AMD EPYC).", "The learned potential PET-OMat, finite-difference Hessian to precondition DFT's relaxation (10 atoms): 15 s on 4 vCPUs (Intel Xeon).", "VASP, PBE relaxation (10 atoms, 4×4×4 k-mesh, 3 steps): 43 s on 16 vCPUs (AMD EPYC).", "VASP, PBE single point with band energies, 2 runs (10 atoms, 108 k-points): 85 s (bands at 92 k-points) and 95 s (bands at 15 k-points) on 16 vCPUs (AMD EPYC).", "Together these used 76 vCPU-minutes."]}}